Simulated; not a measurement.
{"formula": "PbZrS3", "space_group": "Pnma", "property": "Bader charges", "method": {"name": "r²SCAN, with Bader's analysis of the density", "program": "our DFT code", "known_error": "In our tests on over 100 crystals, our DFT code's and VASP's mean charges of an element differed by 0.01 e in the median, and by about 0.3 e at most, in perchlorates, where our DFT code's match a calculation with all the electrons."}, "notes": ["Sites are numbered by element in the order of the structure's list, and are given only where an element's atoms differ by 0.05 e or more.", "A Bader charge is not an oxidation state: in a salt it's usually smaller, and in an alloy it also counts how the atoms share the space.", "Our own script averages the atoms' charges, and gives any maximum of the density on a bond between two like atoms of a non-metal or metalloid to those atoms.", "The values leave out spin–orbit coupling."], "caution": "The crystal's structure or ground state is in some doubt; see the notes after the results.", "values": {"mean_charges_e": {"Pb": 1.09, "Zr": 2.21, "S": -1.1}, "charges_of_unlike_sites_e": {"S1": -1.17, "S2": -1.12, "S3": -1.01}, "mean_basin_volumes_Å3": {"Pb": 25.6, "Zr": 12.5, "S": 28.3}}, "structure": {"cell": {"a": 9.239, "b": 3.801, "c": 14.027}, "sites": [["Pb", "4c", 0.026, 0.25, 0.1734], ["Zr", "4c", 0.1659, 0.25, 0.5482], ["S", "4c", 0.0084, 0.25, 0.3952], ["S", "4c", 0.1708, 0.25, 0.9897], ["S", "4c", 0.2717, 0.25, 0.714]], "relaxed_in": "r²SCAN", "starting_structure": "a measured one from the Crystallography Open Database"}, "ground_state": {"method": "r²SCAN", "program": "our DFT code", "energy_above_hull_meV_per_atom": 0, "magnetic_order": "none"}, "notes_on_the_results": {"notes": ["The remaining notes are on the crystal's structure and ground state.", "Spin–orbit coupling narrows the gap in r²SCAN little, if at all. In our tests on such compounds of Pb, Bi or Po, that gap was typically 20 to 30% narrower than HSE06's, which may itself be too wide."]}, "run_times": {"this_property": ["Our DFT code, r²SCAN single point with Bader charges (20 atoms, 84 k-points): 38 s on 4 vCPUs (AMD EPYC)."]}}